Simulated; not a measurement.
{"material": "P6₃/mmc La(0001) on P6₃/mmc Ti₂AlC(0001)", "family": "joints between two conductors", "design": {"substrate": "Ti2AlC", "film": "La", "fit": 1}, "method": "One abrupt interface between two stoichiometric slabs in vacuum, at 0 K, with the film strained to the substrate. Indices are on the axes of each space group's standard setting. Each crystal was relaxed beforehand in r²SCAN+rVV10 in VASP. The learned potential PET-MAD ranked its faces and endings, and with D3 chose the arrangement, and but for magnetic metals and some other magnets set the film's thinning and inner displacements and each slab's far face, which DFT holds as they are. r²SCAN+rVV10 in our DFT code (PAW, 480 eV, dipole correction) relaxed up to 6 Å on each side of the interface, and the same atoms of each slab alone, for up to three pairs of endings. The values are those of the pair with the highest work of separation less the cost of its two cuts, which is the potential's less what the bare slabs gain in DFT.", "check_against_measurements": {"summary": "The works were compared with published values for 30 pairs. The 6 pairs of solid elements, whose values rest on estimated surface energies, were 0.27 J/m² off (root mean square), but the 24 of a metal on a carbide, nitride or boride, mostly measured as liquid drops and then raised by 28% (the median by which the solid metals' calculated surface energies exceed their liquids' measured surface tensions), were 1.3 J/m² too high on average, and their differences hardly beat predicting none (1.15 against 1.26 J/m²). The work functions of 41 faces, nearly all of elements, were 0.31 eV off, and 0.11 eV too low on average. Works between other compounds, and the distance, are unchecked. About a fifth of the library was added after this comparison: most of its magnets, ordered alloys and semimetals, every crystal of over 24 atoms, and those with Pr, Nd or a noble gas.", "properties": {"work of separation": {"bar": "missed, with an error in a change of 1.18 J/m², against a bar of 0.45 and 1.44 for predicting no change", "least_change_taken_as_resolved": "1.45 J/m²"}, "contact potential": {"bar": "missed, with an error in a change of 0.41 eV, against a bar of 0.30 and 0.82 for predicting no change", "least_change_taken_as_resolved": "0.45 eV"}}}, "warnings": ["Nothing tests how far the two crystals would react in time, or whether this interface could be grown. Other faces, endings or oxygen contents can give very different values."], "caution": "Some of these results are doubtful; see the notes after them.", "substrate": {"formula": "Ti2AlC", "space_group": "P6_3/mmc", "lattice_lengths_A": [3.052, 3.052, 13.682], "face": "(0001)", "cells_in_the_ending": 1, "outer_planes_before_relaxing": "Ti, C at 1.1 Å, Ti at 2.3 Å", "on_the_relaxed_bare_face": "each element's outermost atom lies at a depth of 0.0 Å for Ti, 1.1 Å for C and 4.6 Å for Al", "bare_work_function_eV": 4.82}, "film": {"formula": "La", "space_group": "P6_3/mmc", "lattice_lengths_A": [3.75, 3.75, 11.956], "face": "(0001)", "cells_in_the_ending": 1, "outer_planes_before_relaxing": "La, La at 3.0 Å", "note": "The lattice lengths are the unstrained crystal's, and the bare levels the strained film's.", "bare_work_function_eV": 3.39}, "fit": "9 cells of La(0001) on 13 of Ti₂AlC(0001), with [2-1-10] along [7-5-20], in 104.9 Å² and 140 atoms; the film is strained by −2.2% and −2.2% in the plane and +3.0% along its normal", "values": {"work_of_separation_J_per_m2": 2.74, "shortest_distance_across_A": 3.02, "contact_potential_eV": -1.43}, "standard_errors": {}, "definitions": {"work_of_separation_J_per_m2": "The energy to part the interface into two relaxed slabs, with the film still strained.", "shortest_distance_across_A": "The shortest distance between an atom of the substrate and one of the film.", "contact_potential_eV": "The film's work function less the substrate's, on the bare faces that join."}, "search": ["the learned potential PET-MAD, with D3's dispersion, relaxed 32 placings of 2 pairs of endings, and has a work of separation of 2.97 J/m² for this one", "Ti₂AlC ends, before relaxing and in one cell of its face, in Ti, C at 1.1 Å, Ti at 2.3 Å", "La ends, before relaxing and in one cell of its face, in La, La at 3.0 Å"], "other_endings": ["in the same DFT with Ti₂AlC ending in Al, Ti at 2.3 Å, which ranks 0.54 J/m² behind: contact potential −0.89 eV and work of separation 2.23 J/m², with a bare work function of 4.28 eV for Ti₂AlC and La–Al nearest across (its joined cell's furthest atom, of La, moved 2.30 Å; less sure, for a rearranged joined cell)"], "bonding": "shortest distance across 3.02 Å (La–Ti, the film's atom first); contacts within 1.17 times their covalent radii and 0.7 Å of both atoms' shortest: La–Ti 20.0 per nm² at 3.02–3.74 Å", "structure": {"cell_A": [[-3.052, 10.572, 0.0], [-7.63, -7.929, 0.0], [0.0, 0.0, 36.0]], "symbols": "Al Ti C Ti Al Ti C Ti Al Ti C Ti Al Ti C Ti Al Ti C Ti Al Ti C Ti Al Ti C Ti Al Ti C Ti Al Ti C Ti Al Ti C Ti Al Ti C Ti Al Ti C Ti Al Ti C Ti Al Ti C Ti Al Ti C Ti Al Ti C Ti Al Ti C Ti Al Ti C Ti Al Ti C Ti Al Ti C Ti Al Ti C Ti Al Ti C Ti Al Ti C Ti Al Ti C Ti Al Ti C Ti Al Ti C Ti La La La La La La La La La La La La La La La La La La La La La La La La La La La La La La La La La La La La", "substrate_atoms": 104, "positions_from_the_learned_potential_A": [[-6.1, -3.53, 6.57], [-4.58, -4.41, 8.8], [-6.1, -5.29, 9.96], [-6.1, -3.52, 11.11], [-4.58, -4.41, 13.36], [-6.1, -3.53, 15.61], [-6.1, -5.29, 16.77], [-4.57, -4.43, 17.9], [-7.62, -0.88, 6.57], [-6.1, -1.76, 8.8], [-7.63, -2.64, 9.96], [-7.63, -0.88, 11.11], [-6.1, -1.76, 13.36], [-7.62, -0.87, 15.6], [-7.62, -2.64, 16.75], [-6.1, -1.74, 17.89], [-9.15, 1.76, 6.57], [-7.63, 0.88, 8.8], [-9.15, -0.0, 9.96], [-9.15, 1.76, 11.11], [-7.63, 0.88, 13.36], [-9.16, 1.77, 15.6], [-9.16, 0.01, 16.74], [-7.66, 0.9, 17.89], [-4.57, -0.88, 6.57], [-3.05, -1.76, 8.8], [-4.58, -2.64, 9.96], [-4.58, -0.88, 11.11], [-3.05, -1.76, 13.36], [-4.58, -0.88, 15.61], [-4.59, -2.66, 16.76], [-3.06, -1.8, 17.89], [-6.1, 1.76, 6.57], [-4.58, 0.88, 8.8], [-6.1, -0.0, 9.96], [-6.1, 1.76, 11.11], [-4.58, 0.88, 13.36], [-6.1, 1.77, 15.62], [-6.11, 0.01, 16.76], [-4.58, 0.88, 17.91], [-7.62, 4.4, 6.57], [-6.1, 3.52, 8.8], [-7.63, 2.64, 9.96], [-7.63, 4.4, 11.11], [-6.1, 3.52, 13.36], [-7.63, 4.4, 15.62], [-7.63, 2.65, 16.77], [-6.09, 3.52, 17.92], [-3.05, 1.76, 6.57], [-1.52, 0.88, 8.8], [-3.05, -0.0, 9.96], [-3.05, 1.76, 11.11], [-1.53, 0.88, 13.36], [-3.05, 1.76, 15.62], [-3.06, -0.02, 16.77], [-1.54, 0.86, 17.92], [-4.57, 4.4, 6.57], [-3.05, 3.52, 8.8], [-4.58, 2.64, 9.96], [-4.58, 4.4, 11.11], [-3.05, 3.52, 13.36], [-4.57, 4.39, 15.62], [-4.57, 2.64, 16.78], [-3.01, 3.53, 17.9], [-6.1, 7.05, 6.57], [-4.58, 6.17, 8.8], [-6.1, 5.29, 9.96], [-6.1, 7.05, 11.11], [-4.58, 6.17, 13.36], [-6.11, 7.03, 15.6], [-6.1, 5.27, 16.77], [-4.54, 6.14, 17.87], [-7.62, -6.17, 6.57], [-9.15, 3.52, 8.8], [-10.68, 2.64, 9.96], [-7.63, -6.17, 11.11], [-9.16, 3.52, 13.36], [-7.63, -6.17, 15.62], [-0.01, -0.01, 16.76], [-9.19, 3.51, 17.9], [-1.52, 4.4, 6.57], [-7.63, -4.41, 8.8], [-1.52, 2.64, 9.96], [-1.52, 4.4, 11.11], [-7.63, -4.41, 13.36], [-1.51, 4.4, 15.61], [-1.51, 2.63, 16.77], [-7.62, -4.39, 17.9], [-3.05, 7.05, 6.57], [-9.15, -1.76, 8.8], [-3.05, 5.29, 9.96], [-3.05, 7.05, 11.11], [-9.16, -1.76, 13.36], [-3.05, 7.04, 15.59], [-3.03, 5.28, 16.75], [-9.13, -1.73, 17.86], [-1.52, -0.88, 6.57], [-3.05, 8.81, 8.8], [-4.58, 7.93, 9.96], [-1.52, -0.88, 11.11], [-3.05, 8.81, 13.36], [-1.54, -0.88, 15.6], [-4.59, 7.91, 16.74], [-3.1, 8.78, 17.85], [-6.03, 6.66, 29.43], [-6.52, 4.6, 26.57], [-4.67, 4.73, 23.35], [-7.78, 3.82, 20.78], [-3.99, -0.39, 29.43], [-4.49, -2.44, 26.57], [-2.62, -2.3, 23.4], [-5.82, -3.05, 20.73], [-5.01, 3.13, 29.43], [-5.5, 1.08, 26.57], [-3.64, 1.21, 23.47], [-6.59, 0.34, 20.79], [-3.48, 9.3, 29.43], [-3.98, 7.25, 26.57], [-9.74, -0.6, 23.33], [-5.38, 6.41, 20.67], [-1.45, 2.25, 29.43], [-1.94, 0.2, 26.57], [-7.68, -7.62, 23.42], [-3.04, -0.59, 20.8], [-2.46, 5.77, 29.43], [-2.96, 3.72, 26.57], [-1.11, 3.81, 23.43], [-4.15, 2.94, 20.79], [-8.57, 4.01, 29.43], [-9.06, 1.96, 26.57], [-7.22, 2.06, 23.36], [-10.17, 1.17, 20.65], [-6.53, -3.04, 29.43], [-7.03, -5.09, 26.57], [-5.14, -4.98, 23.41], [-8.17, -5.79, 20.81], [-7.55, 0.49, 29.43], [-8.05, -1.56, 26.57], [-6.17, -1.49, 23.45], [-1.76, 5.63, 20.68]], "relaxed_positions_A": [[-6.1, -3.53, 6.57], [-4.58, -4.41, 8.8], [-6.1, -5.29, 9.96], [-6.1, -3.52, 11.11], [-4.58, -4.41, 13.36], [-6.1, -3.52, 15.62], [-6.11, -5.28, 16.78], [-4.58, -4.41, 17.93], [-7.62, -0.88, 6.57], [-6.1, -1.76, 8.8], [-7.63, -2.64, 9.96], [-7.63, -0.88, 11.11], [-6.1, -1.76, 13.36], [-7.63, -0.87, 15.62], [-7.63, -2.64, 16.77], [-6.11, -1.74, 17.91], [-9.15, 1.76, 6.57], [-7.63, 0.88, 8.8], [-9.15, -0.0, 9.96], [-9.15, 1.76, 11.11], [-7.63, 0.88, 13.36], [-9.16, 1.77, 15.62], [-9.16, 0.01, 16.77], [-7.66, 0.9, 17.89], [-4.57, -0.88, 6.57], [-3.05, -1.76, 8.8], [-4.58, -2.64, 9.96], [-4.58, -0.88, 11.11], [-3.05, -1.76, 13.36], [-4.58, -0.88, 15.63], [-4.58, -2.65, 16.78], [-3.06, -1.79, 17.92], [-6.1, 1.76, 6.57], [-4.58, 0.88, 8.8], [-6.1, -0.0, 9.96], [-6.1, 1.76, 11.11], [-4.58, 0.88, 13.36], [-6.1, 1.77, 15.63], [-6.11, 0.01, 16.79], [-4.59, 0.88, 17.93], [-7.62, 4.4, 6.57], [-6.1, 3.52, 8.8], [-7.63, 2.64, 9.96], [-7.63, 4.4, 11.11], [-6.1, 3.52, 13.36], [-7.63, 4.41, 15.62], [-7.64, 2.66, 16.78], [-6.12, 3.53, 17.93], [-3.05, 1.76, 6.57], [-1.52, 0.88, 8.8], [-3.05, -0.0, 9.96], [-3.05, 1.76, 11.11], [-1.53, 0.88, 13.36], [-3.06, 1.76, 15.64], [-3.06, -0.0, 16.8], [-1.53, 0.88, 17.93], [-4.57, 4.4, 6.57], [-3.05, 3.52, 8.8], [-4.58, 2.64, 9.96], [-4.58, 4.4, 11.11], [-3.05, 3.52, 13.36], [-4.58, 4.4, 15.63], [-4.58, 2.65, 16.8], [-3.03, 3.53, 17.92], [-6.1, 7.05, 6.57], [-4.58, 6.17, 8.8], [-6.1, 5.29, 9.96], [-6.1, 7.05, 11.11], [-4.58, 6.17, 13.36], [-6.11, 7.04, 15.62], [-6.11, 5.28, 16.78], [-4.57, 6.15, 17.9], [-7.62, -6.17, 6.57], [-9.15, 3.52, 8.8], [-10.68, 2.64, 9.96], [-7.63, -6.17, 11.11], [-9.16, 3.52, 13.36], [-7.64, -6.17, 15.63], [-0.01, 0.0, 16.78], [-9.18, 3.53, 17.91], [-1.52, 4.4, 6.57], [-7.63, -4.41, 8.8], [-1.52, 2.64, 9.96], [-1.52, 4.4, 11.11], [-7.63, -4.41, 13.36], [-1.52, 4.4, 15.62], [-1.52, 2.64, 16.79], [-7.61, -4.39, 17.91], [-3.05, 7.05, 6.57], [-9.15, -1.76, 8.8], [-3.05, 5.29, 9.96], [-3.05, 7.05, 11.11], [-9.16, -1.76, 13.36], [-3.06, 7.05, 15.61], [-3.05, 5.28, 16.77], [-9.14, -1.75, 17.89], [-1.52, -0.88, 6.57], [-3.05, 8.81, 8.8], [-4.58, 7.93, 9.96], [-1.52, -0.88, 11.11], [-3.05, 8.81, 13.36], [-1.54, -0.88, 15.63], [-4.59, 7.92, 16.77], [-3.07, 8.8, 17.89], [-5.42, 6.63, 29.72], [-5.91, 4.58, 26.85], [-4.04, 5.15, 23.71], [-7.88, 4.06, 20.85], [-3.38, -0.42, 29.72], [-3.88, -2.47, 26.85], [-1.91, -1.85, 23.85], [-5.91, -2.93, 20.86], [-4.4, 3.1, 29.72], [-4.9, 1.05, 26.85], [-2.97, 1.64, 23.78], [-6.9, 0.59, 20.85], [-2.88, 9.27, 29.72], [-3.37, 7.22, 26.85], [-9.06, -0.09, 23.71], [-5.36, 6.58, 20.85], [-0.84, 2.22, 29.72], [-1.34, 0.17, 26.85], [-7.02, -7.11, 23.79], [-3.33, -0.44, 20.84], [-1.86, 5.75, 29.72], [-2.35, 3.7, 26.85], [-0.39, 4.33, 23.76], [-4.25, 3.07, 20.84], [-7.96, 3.99, 29.72], [-8.46, 1.93, 26.85], [-6.54, 2.48, 23.69], [-10.54, 1.42, 20.87], [-5.93, -3.06, 29.72], [-6.42, -5.11, 26.85], [-4.45, -4.53, 23.82], [-8.35, -5.57, 20.84], [-6.94, 0.46, 29.72], [-7.44, -1.59, 26.85], [-5.42, -1.0, 23.77], [-1.83, 5.82, 20.87]], "largest_force_eV_per_A": 0.058}, "notes_on_the_results": {"warnings": ["The joined cell has rearranged, moving an atom of La in La by 2.2 Å, and another search could end elsewhere."]}, "run_times": ["structure search with the learned potential PET-MAD and D3 (140 atoms): 383 s on 16 vCPUs (AMD EPYC).", "r²SCAN+rVV10 relaxation of a slab in our DFT code, 5 runs (36 to 140 atoms): 336 to 4,124 s each on 16 vCPUs (AMD EPYC).", "r²SCAN+rVV10 single point of a slab in our DFT code, 3 runs (36 to 140 atoms): 189 to 1,697 s each on 16 vCPUs (AMD EPYC).", "r²SCAN+rVV10 relaxation of a slab in our DFT code, 2 runs (104 atoms): 60 to 173 s each on 16 vCPUs (AMD EPYC, Intel Xeon).", "r²SCAN+rVV10 single point of a slab in our DFT code, 2 runs (104 atoms): 119 to 167 s each on 16 vCPUs (AMD EPYC)."]}